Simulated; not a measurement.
{"formula": "CsBi2S4", "space_group": "P-1", "property": "Bader charges", "method": {"name": "r²SCAN+rVV10, with Bader's analysis of the density", "program": "our DFT code", "known_error": "In our tests on over 100 crystals, our DFT code's and VASP's mean charges of an element differed by 0.01 e in the median, and by about 0.3 e at most, in perchlorates, where our DFT code's match a calculation with all the electrons."}, "notes": ["Sites are numbered by element in the order of the structure's list, and are given only where an element's atoms differ by 0.05 e or more.", "A Bader charge is not an oxidation state: in a salt it's usually smaller, and in an alloy it also counts how the atoms share the space.", "Our own script averages the atoms' charges, and gives any maximum of the density on a bond between two like atoms of a non-metal or metalloid to those atoms.", "The values leave out spin–orbit coupling.", "The remaining notes are on the crystal's structure and ground state.", "Without spin–orbit coupling, the gap in r²SCAN+rVV10 of a compound of Pb, Bi or Po can be far wider than the real one, as it is in PbTe and Bi₂Te₃.", "With spin–orbit coupling a gap in r²SCAN+rVV10 is usually too narrow, so it needn't be nearer the real one than the gap without."], "caution": "The crystal's structure or ground state is in some doubt; see the notes after the results.", "values": {"mean_charges_e": {"Cs": 0.81, "Bi": 1.35, "S": -0.88}, "charges_of_unlike_sites_e": {"Bi1": 1.37, "Bi2": 1.32, "S1": -0.98, "S2": -0.98, "S3": -0.95, "S4": -0.6}, "mean_basin_volumes_Å3": {"Cs": 35.5, "Bi": 22.7, "S": 30.7}}, "structure": {"cell": {"a": 5.672, "b": 7.013, "c": 11.202, "alpha": 85.52, "beta": 90.24, "gamma": 66.49}, "sites": [["Cs", "2i", 0.1594, 0.1886, 0.0613], ["Bi", "2i", 0.1528, 0.1933, 0.5678], ["Bi", "2i", 0.4433, 0.6028, 0.6949], ["S", "2i", -0.0255, 0.56, 0.6729], ["S", "2i", 0.3465, 0.8029, 0.4545], ["S", "2i", 0.2642, 0.9636, 0.777], ["S", "2i", 0.4489, 0.5924, 0.0719]], "relaxed_in": "r²SCAN+rVV10", "starting_structure": "a guess, made by putting other elements into another crystal's structure, and relaxing or resizing it with learned potentials"}, "ground_state": {"method": "r²SCAN+rVV10", "program": "our DFT code", "energy_above_hull_meV_per_atom": 27, "magnetic_order": "none"}, "notes_on_the_results": {"notes": ["The remaining notes are on the crystal's structure and ground state.", "The crystal's relaxation moved far from the starting structure."]}, "run_times": {"this_property": ["Our DFT code, r²SCAN+rVV10 single point with Bader charges (14 atoms, 120 k-points): 23 s on 16 vCPUs (Intel Xeon)."]}}